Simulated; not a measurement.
{"material": "amorphous Ga₀.₈Nb₀.₂O₁.₇ on 4H-SiC", "family": "amorphous insulators on GaN and silicon carbide", "design": {"channel": "4H-SiC", "host": "Ga", "guest": "Nb", "share": 0.2, "nitrogen": 0}, "what": "one periodic stack of amorphous Ga₀.₈Nb₀.₂O₁.₇ and 4H-SiC(0001), with two interfaces", "formula": "Ga32Nb8C120H24O80Si120", "method": "Quenched from the melt with the learned potential PET-MAD, and partly relaxed in r²SCAN with the channel's inner planes held. The barriers use this stack's line-up, HSE06 edges for the channel, and dielectric-dependent PBE0 edges for the vibrating glass. The channel is two mirrored halves, whose backs are capped with hydrogen and face each other across a gap.", "check_against_measurements": {"summary": "Barriers for holes were compared with 18 photoemission values from three groups, mostly of simple oxides on GaN. A change of insulator within one group's values was 0.63 eV off, against 1.03 eV for predicting no change, but among the metal oxides alone it was hardly better than predicting no change. Barriers for electrons failed the same check (1.6 eV off, no better than no change), and oxynitrides, the interface's own dipole and the other properties are unchecked.", "properties": {"barrier for holes": {"bar": "missed, with an error in a change of 0.63 eV, where 0.5 was allowed and predicting no change gives 1.03", "least_change_taken_as_resolved": "0.65 eV"}}, "failed": {"barrier for electrons": "an error in a change of 1.63 eV, against a bar of 0.50 and 1.60 for predicting no change"}}, "known_limit": "Against 12 measured cases on GaN and SiC, ten of this method's conduction edges were within about 0.8 eV, as often high as low. MgO's was about 3 eV too low, and that of an oxide of Al and Ti 1.5 eV too high. So a change in the barrier for electrons between insulators was no better than predicting none.", "caveats": ["By our own rule, a cell is partly crystallised if its cations' strongest Bragg peak is over half a perfect crystal's. Glassy ones have 0.15 to 0.4 of it, and some lie between.", "The hybrid's gaps of these glasses can miss those of real films by about 2 eV either way. Silica's is 9.9 eV against a measured 8.9 (Afanas'ev and Stesmans, 2000), and MgO's barriers on GaN are 2.3 eV for holes and 0.1 for electrons, against a measured 1.2 and 2.8 (Supardan and colleagues, 2019)."], "quench_ps": 14.1, "partly_crystallised": false, "strongest_bragg_peak_of_the_cations": 0.257, "barriers_ev": {"electrons": -0.348, "holes": 2.618}, "r2scan_gap_at_one_k_point_ev": 2.001, "largest_force_left_ev_angstrom": 0.047, "structure_from_learned_potential": {"lattice_angstrom": [[9.228, 5.328, 0.0], [-9.228, 5.328, 0.0], [0.0, 0.0, 45.594]], "sites_fractional": [["Si", 0.0023, 0.5013, 0.6006], ["Si", 0.1704, 0.8345, 0.6021], ["Si", 0.0031, 0.0039, 0.6021], ["Si", 0.1689, 0.3373, 0.6004], ["Si", 0.3374, 0.6719, 0.6014], ["Si", 0.3406, 0.1713, 0.6017], ["Si", 0.5012, 0.5021, 0.6015], ["Si", 0.6729, 0.8335, 0.6018], ["Si", 0.5026, 0.0013, 0.6003], ["Si", 0.6688, 0.336, 0.6014], ["Si", 0.8372, 0.6704, 0.6009], ["Si", 0.8368, 0.17, 0.6008], ["C", 0.1696, 0.6688, 0.5874], ["C", 0.3349, 0.0015, 0.5877], ["C", 0.171, 0.1698, 0.5883], ["C", 0.3351, 0.5039, 0.5873], ["C", 0.5051, 0.8351, 0.5877], ["C", 0.5038, 0.3368, 0.5872], ["C", 0.6695, 0.667, 0.5873], ["C", 0.8363, 0.0025, 0.5875], ["C", 0.6692, 0.1692, 0.5875], ["C", 0.8355, 0.5022, 0.5875], ["C", 0.0047, 0.8375, 0.588], ["C", 0.0024, 0.3355, 0.5866], ["Si", 0.1671, 0.667, 0.546], ["Si", 0.333, 0.0001, 0.5461], ["Si", 0.1673, 0.1669, 0.5463], ["Si", 0.3334, 0.5008, 0.5459], ["Si", 0.501, 0.8334, 0.5461], ["Si", 0.5007, 0.334, 0.546], ["Si", 0.6671, 0.6665, 0.546], ["Si", 0.8336, 0.0002, 0.5461], ["Si", 0.667, 0.1671, 0.546], ["Si", 0.8332, 0.5003, 0.546], ["Si", 0.001, 0.8343, 0.5463], ["Si", 0.0004, 0.3338, 0.5456], ["C", 0.1667, 0.5, 0.5321], ["C", 0.3333, 0.8333, 0.5321], ["C", 0.1667, 1.0, 0.5321], ["C", 0.3333, 0.3333, 0.5321], ["C", 0.5, 0.6667, 0.5321], ["C", 0.5, 0.1667, 0.5321], ["C", 0.6667, 0.5, 0.5321], ["C", 0.8333, 0.8333, 0.5321], ["C", 0.6667, 1.0, 0.5321], ["C", 0.8333, 0.3333, 0.5321], ["C", 0.0, 0.6667, 0.5321], ["C", 0.0, 0.1667, 0.5321], ["Si", 0.1667, 0.5, 0.4906], ["Si", 0.3333, 0.8333, 0.4906], ["Si", 0.1667, 1.0, 0.4906], ["Si", 0.3333, 0.3333, 0.4906], ["Si", 0.5, 0.6667, 0.4906], ["Si", 0.5, 0.1667, 0.4906], ["Si", 0.6667, 0.5, 0.4906], ["Si", 0.8333, 0.8333, 0.4906], ["Si", 0.6667, 1.0, 0.4906], ["Si", 0.8333, 0.3333, 0.4906], ["Si", 0.0, 0.6667, 0.4906], ["Si", 0.0, 0.1667, 0.4906], ["C", 0.1667, 0.6667, 0.4768], ["C", 0.3333, 0.0, 0.4768], ["C", 0.1667, 0.1667, 0.4768], ["C", 0.3333, 0.5, 0.4768], ["C", 0.5, 0.8333, 0.4768], ["C", 0.5, 0.3333, 0.4768], ["C", 0.6667, 0.6667, 0.4768], ["C", 0.8333, 0.0, 0.4768], ["C", 0.6667, 0.1667, 0.4768], ["C", 0.8333, 0.5, 0.4768], ["C", 0.0, 0.8333, 0.4768], ["C", 0.0, 0.3333, 0.4768], ["Si", 0.1667, 0.6667, 0.4354], ["Si", 0.3333, 0.0, 0.4354], ["Si", 0.1667, 0.1667, 0.4354], ["Si", 0.3333, 0.5, 0.4354], ["Si", 0.5, 0.8333, 0.4354], ["Si", 0.5, 0.3333, 0.4354], ["Si", 0.6667, 0.6667, 0.4354], ["Si", 0.8333, 0.0, 0.4354], ["Si", 0.6667, 0.1667, 0.4354], ["Si", 0.8333, 0.5, 0.4354], ["Si", 0.0, 0.8333, 0.4354], ["Si", 0.0, 0.3333, 0.4354], ["C", 1.0, 0.5, 0.4217], ["C", 0.1667, 0.8333, 0.4217], ["C", 0.0, 0.0, 0.4217], ["C", 0.1667, 0.3333, 0.4217], ["C", 0.3333, 0.6667, 0.4217], ["C", 0.3333, 0.1667, 0.4217], ["C", 0.5, 0.5, 0.4217], ["C", 0.6667, 0.8333, 0.4217], ["C", 0.5, 1.0, 0.4217], ["C", 0.6667, 0.3333, 0.4217], ["C", 0.8333, 0.6667, 0.4217], ["C", 0.8333, 0.1667, 0.4217], ["Si", 1.0, 0.5, 0.3802], ["Si", 0.1667, 0.8333, 0.3802], ["Si", 0.0, 0.0, 0.3802], ["Si", 0.1667, 0.3333, 0.3802], ["Si", 0.3333, 0.6667, 0.3802], ["Si", 0.3333, 0.1667, 0.3802], ["Si", 0.5, 0.5, 0.3802], ["Si", 0.6667, 0.8333, 0.3802], ["Si", 0.5, 1.0, 0.3802], ["Si", 0.6667, 0.3333, 0.3802], ["Si", 0.8333, 0.6667, 0.3802], ["Si", 0.8333, 0.1667, 0.3802], ["C", 0.1667, 0.6667, 0.3663], ["C", 0.3333, 0.0, 0.3663], ["C", 0.1667, 0.1667, 0.3663], ["C", 0.3333, 0.5, 0.3663], ["C", 0.5, 0.8333, 0.3663], ["C", 0.5, 0.3333, 0.3663], ["C", 0.6667, 0.6667, 0.3663], ["C", 0.8333, 0.0, 0.3663], ["C", 0.6667, 0.1667, 0.3663], ["C", 0.8333, 0.5, 0.3663], ["C", 0.0, 0.8333, 0.3663], ["C", 0.0, 0.3333, 0.3663], ["H", 0.1667, 0.6667, 0.3429], ["H", 0.3333, 0.0, 0.3429], ["H", 0.1667, 0.1667, 0.3429], ["H", 0.3333, 0.5, 0.3429], ["H", 0.5, 0.8333, 0.3429], ["H", 0.5, 0.3333, 0.3429], ["H", 0.6667, 0.6667, 0.3429], ["H", 0.8333, 0.0, 0.3429], ["H", 0.6667, 0.1667, 0.3429], ["H", 0.8333, 0.5, 0.3429], ["H", 0.0, 0.8333, 0.3429], ["H", 0.0, 0.3333, 0.3429], ["Si", 0.9969, 0.5006, 0.0003], ["Si", 0.1628, 0.8328, 0.0008], ["Si", 0.9992, 0.0047, 0.9983], ["Si", 0.1655, 0.3375, 0.9996], ["Si", 0.3314, 0.67, 0.001], ["Si", 0.3316, 0.1731, 0.999], ["Si", 0.5003, 0.506, 0.9998], ["Si", 0.6631, 0.8389, 0.9994], ["Si", 0.4981, 0.0033, 0.0004], ["Si", 0.6643, 0.3371, 0.0002], ["Si", 0.8329, 0.6705, 0.9997], ["Si", 0.8289, 0.169, 0.9992], ["C", 0.1634, 0.6666, 0.0143], ["C", 0.3305, 0.0026, 0.013], ["C", 0.1643, 0.1696, 0.0133], ["C", 0.3333, 0.5033, 0.0138], ["C", 0.4983, 0.8371, 0.0146], ["C", 0.4993, 0.3384, 0.0136], ["C", 0.6672, 0.6728, 0.0132], ["C", 0.8316, 0.0034, 0.0126], ["C", 0.6642, 0.1699, 0.0137], ["C", 0.8318, 0.5032, 0.014], ["C", 0.9984, 0.8371, 0.0132], ["C", 0.9964, 0.3342, 0.0133], ["Si", 0.1659, 0.6663, 0.0555], ["Si", 0.3328, 0.0005, 0.0549], ["Si", 0.1661, 0.1669, 0.0547], ["Si", 0.3335, 0.5003, 0.0551], ["Si", 0.5, 0.834, 0.0554], ["Si", 0.4999, 0.3343, 0.055], ["Si", 0.6669, 0.6679, 0.0549], ["Si", 0.8331, 0.0006, 0.0546], ["Si", 0.6664, 0.1672, 0.0551], ["Si", 0.8331, 0.5006, 0.0552], ["Si", 0.9996, 0.8341, 0.0549], ["Si", 0.9992, 0.3332, 0.0549], ["C", 0.1667, 0.5, 0.0689], ["C", 0.3333, 0.8333, 0.0689], ["C", 0.1667, 1.0, 0.0689], ["C", 0.3333, 0.3333, 0.0689], ["C", 0.5, 0.6667, 0.0689], ["C", 0.5, 0.1667, 0.0689], ["C", 0.6667, 0.5, 0.0689], ["C", 0.8333, 0.8333, 0.0689], ["C", 0.6667, 1.0, 0.0689], ["C", 0.8333, 0.3333, 0.0689], ["C", 0.0, 0.6667, 0.0689], ["C", 0.0, 0.1667, 0.0689], ["Si", 0.1667, 0.5, 0.1104], ["Si", 0.3333, 0.8333, 0.1104], ["Si", 0.1667, 1.0, 0.1104], ["Si", 0.3333, 0.3333, 0.1104], ["Si", 0.5, 0.6667, 0.1104], ["Si", 0.5, 0.1667, 0.1104], ["Si", 0.6667, 0.5, 0.1104], ["Si", 0.8333, 0.8333, 0.1104], ["Si", 0.6667, 1.0, 0.1104], ["Si", 0.8333, 0.3333, 0.1104], ["Si", 0.0, 0.6667, 0.1104], ["Si", 0.0, 0.1667, 0.1104], ["C", 0.1667, 0.6667, 0.1243], ["C", 0.3333, 0.0, 0.1243], ["C", 0.1667, 0.1667, 0.1243], ["C", 0.3333, 0.5, 0.1243], ["C", 0.5, 0.8333, 0.1243], ["C", 0.5, 0.3333, 0.1243], ["C", 0.6667, 0.6667, 0.1243], ["C", 0.8333, 0.0, 0.1243], ["C", 0.6667, 0.1667, 0.1243], ["C", 0.8333, 0.5, 0.1243], ["C", 0.0, 0.8333, 0.1243], ["C", 0.0, 0.3333, 0.1243], ["Si", 0.1667, 0.6667, 0.1657], ["Si", 0.3333, 0.0, 0.1657], ["Si", 0.1667, 0.1667, 0.1657], ["Si", 0.3333, 0.5, 0.1657], ["Si", 0.5, 0.8333, 0.1657], ["Si", 0.5, 0.3333, 0.1657], ["Si", 0.6667, 0.6667, 0.1657], ["Si", 0.8333, 0.0, 0.1657], ["Si", 0.6667, 0.1667, 0.1657], ["Si", 0.8333, 0.5, 0.1657], ["Si", 0.0, 0.8333, 0.1657], ["Si", 0.0, 0.3333, 0.1657], ["C", 1.0, 0.5, 0.1794], ["C", 0.1667, 0.8333, 0.1794], ["C", 0.0, 0.0, 0.1794], ["C", 0.1667, 0.3333, 0.1794], ["C", 0.3333, 0.6667, 0.1794], ["C", 0.3333, 0.1667, 0.1794], ["C", 0.5, 0.5, 0.1794], ["C", 0.6667, 0.8333, 0.1794], ["C", 0.5, 1.0, 0.1794], ["C", 0.6667, 0.3333, 0.1794], ["C", 0.8333, 0.6667, 0.1794], ["C", 0.8333, 0.1667, 0.1794], ["Si", 1.0, 0.5, 0.2209], ["Si", 0.1667, 0.8333, 0.2209], ["Si", 0.0, 0.0, 0.2209], ["Si", 0.1667, 0.3333, 0.2209], ["Si", 0.3333, 0.6667, 0.2209], ["Si", 0.3333, 0.1667, 0.2209], ["Si", 0.5, 0.5, 0.2209], ["Si", 0.6667, 0.8333, 0.2209], ["Si", 0.5, 1.0, 0.2209], ["Si", 0.6667, 0.3333, 0.2209], ["Si", 0.8333, 0.6667, 0.2209], ["Si", 0.8333, 0.1667, 0.2209], ["C", 0.1667, 0.6667, 0.2347], ["C", 0.3333, 0.0, 0.2347], ["C", 0.1667, 0.1667, 0.2347], ["C", 0.3333, 0.5, 0.2347], ["C", 0.5, 0.8333, 0.2347], ["C", 0.5, 0.3333, 0.2347], ["C", 0.6667, 0.6667, 0.2347], ["C", 0.8333, 0.0, 0.2347], ["C", 0.6667, 0.1667, 0.2347], ["C", 0.8333, 0.5, 0.2347], ["C", 0.0, 0.8333, 0.2347], ["C", 0.0, 0.3333, 0.2347], ["H", 0.1667, 0.6667, 0.2582], ["H", 0.3333, 0.0, 0.2582], ["H", 0.1667, 0.1667, 0.2582], ["H", 0.3333, 0.5, 0.2582], ["H", 0.5, 0.8333, 0.2582], ["H", 0.5, 0.3333, 0.2582], ["H", 0.6667, 0.6667, 0.2582], ["H", 0.8333, 0.0, 0.2582], ["H", 0.6667, 0.1667, 0.2582], ["H", 0.8333, 0.5, 0.2582], ["H", 0.0, 0.8333, 0.2582], ["H", 0.0, 0.3333, 0.2582], ["O", 0.8532, 0.6844, 0.637], ["O", 0.5021, 0.3539, 0.6932], ["O", 0.4594, 0.834, 0.9199], ["O", 0.7459, 0.5252, 0.7431], ["O", 0.8105, 0.1674, 0.9629], ["O", 0.173, 0.5638, 0.8613], ["Ga", 0.3908, 0.9708, 0.7758], ["O", 0.4514, 0.7329, 0.8595], ["O", 0.7934, 0.984, 0.9095], ["O", 0.9973, 0.0028, 0.9628], ["Ga", 0.1521, 0.3814, 0.9272], ["O", 0.6185, 0.6657, 0.9148], ["Ga", 0.3261, 0.5574, 0.8369], ["O", 0.1556, 0.2081, 0.9132], ["O", 0.3513, 0.5308, 0.693], ["Ga", 0.8876, 0.5931, 0.7743], ["Ga", 0.3334, 0.5044, 0.6548], ["O", 0.6896, 0.8231, 0.6372], ["Ga", 0.3267, 0.8732, 0.9417], ["Ga", 0.209, 0.7221, 0.7304], ["Ga", 0.6538, 0.0026, 0.9377], ["O", 0.6767, 0.6763, 0.6932], ["O", 0.6719, 0.048, 0.8575], ["O", 0.9805, 0.5269, 0.7981], ["O", 0.321, 0.5445, 0.9133], ["O", 0.6701, 0.3317, 0.6377], ["O", 0.1677, 0.3436, 0.637], ["O", 0.8932, 0.5135, 0.6837], ["O", 0.5693, 0.0605, 0.7615], ["Ga", 0.4822, 0.6784, 0.9417], ["O", 0.1054, 0.8712, 0.8467], ["O", 0.9874, 0.496, 0.9638], ["O", 0.366, 0.1839, 0.6373], ["O", 0.8664, 0.3497, 0.8552], ["O", 0.1662, 0.3459, 0.9647], ["O", 0.6944, 0.1707, 0.9132], ["Ga", 0.3357, 0.195, 0.9248], ["Ga", 0.4908, 0.5086, 0.8882], ["Ga", 0.6568, 0.4971, 0.9401], ["O", 0.6685, 0.2028, 0.6836], ["O", 0.655, 0.611, 0.864], ["O", 0.9629, 0.7775, 0.688], ["Ga", 0.7588, 0.7996, 0.8864], ["O", 0.5219, 0.5732, 0.7467], ["Nb", 0.9349, 0.0321, 0.8222], ["O", 0.8171, 0.096, 0.7338], ["O", 0.0243, 0.5841, 0.7425], ["O", 0.435, 0.0816, 0.8372], ["Ga", 0.6651, 0.6727, 0.826], ["Ga", 0.7209, 0.6873, 0.758], ["O", 0.9348, 0.7727, 0.7518], ["Ga", 0.8481, 0.343, 0.6634], ["Nb", 0.4759, 0.9355, 0.8442], ["Ga", 0.0279, 0.4761, 0.8342], ["O", 0.7882, 0.8646, 0.845], ["O", 0.8407, 0.1027, 0.7996], ["Ga", 0.3071, 0.6931, 0.8898], ["Ga", 0.1146, 0.4967, 0.7732], ["O", 0.48, 0.6127, 0.8097], ["O", 0.5433, 0.9026, 0.6909], ["Ga", 0.1052, 0.9448, 0.7634], ["Nb", 0.5034, 0.2204, 0.6687], ["O", 0.493, 0.3709, 0.9134], ["Ga", 0.012, 0.6717, 0.659], ["Nb", 0.3853, 0.8679, 0.6693], ["Nb", 0.8266, 0.1982, 0.88], ["Nb", 0.1547, 0.8954, 0.8857], ["Ga", 0.2495, 0.0537, 0.8294], ["O", 0.2665, 0.0322, 0.7901], ["O", 0.6472, 0.8448, 0.9631], ["O", 0.8201, 0.5021, 0.9207], ["O", 0.2941, 0.0057, 0.9197], ["O", 0.9707, 0.329, 0.9132], ["O", 0.8353, 0.6646, 0.9634], ["O", 0.1741, 0.8194, 0.6383], ["O", 0.9299, 0.2546, 0.6877], ["O", 0.8525, 0.1861, 0.6366], ["O", 0.4975, 0.0015, 0.964], ["Ga", 0.7123, 0.0225, 0.7677], ["O", 0.9956, 0.501, 0.6366], ["O", 0.6686, 0.3449, 0.964], ["O", 0.976, 0.9321, 0.797], ["O", 0.0826, 0.0846, 0.7454], ["O", 0.1494, 0.159, 0.8284], ["O", 0.9752, 0.1599, 0.8647], ["O", 0.2935, 0.6591, 0.7597], ["O", 0.251, 0.105, 0.8754], ["O", 0.3197, 0.8661, 0.8731], ["O", 0.3363, 0.4155, 0.8619], ["O", 0.4864, 0.5, 0.6368], ["Nb", 0.0338, 0.1984, 0.7239], ["O", 0.1366, 0.7265, 0.912], ["Ga", 0.9754, 0.028, 0.9249], ["Ga", 0.8928, 0.6165, 0.7159], ["O", 0.3342, 0.6793, 0.9654], ["O", 0.6596, 0.8259, 0.7696], ["O", 0.1553, 0.8127, 0.9647], ["O", 0.3785, 0.0303, 0.6842], ["O", 0.4258, 0.8621, 0.8061], ["Ga", 0.0118, 0.1737, 0.6596], ["Ga", 0.4647, 0.6749, 0.7718], ["Ga", 0.1789, 0.2302, 0.8678], ["O", 0.218, 0.7255, 0.6904], ["O", 0.3372, 0.1879, 0.9643], ["O", 0.9975, 0.0107, 0.6381], ["O", 0.1661, 0.456, 0.8108], ["O", 0.7525, 0.6306, 0.7964], ["O", 0.5154, 0.5265, 0.9636], ["Ga", 0.8215, 0.3354, 0.9389], ["O", 0.9619, 0.8721, 0.9007], ["O", 0.1412, 0.21, 0.6909], ["Nb", 0.8111, 0.8102, 0.6684], ["O", 0.8466, 0.9858, 0.685], ["Ga", 0.7304, 0.0743, 0.6967], ["Ga", 0.9863, 0.6487, 0.941], ["Ga", 0.5011, 0.5195, 0.7075], ["O", 0.2449, 0.8922, 0.7468], ["O", 0.4937, 0.9928, 0.636], ["O", 0.3433, 0.6765, 0.6381], ["O", 0.0987, 0.3592, 0.7475]]}, "structure_after_r2scan": {"lattice_angstrom": [[9.228, 5.328, 0.0], [-9.228, 5.328, 0.0], [0.0, 0.0, 45.594]], "sites_fractional": [["Si", 0.0013, 0.498, 0.6002], ["Si", 0.169, 0.831, 0.6022], ["Si", 0.0023, 0.001, 0.602], ["Si", 0.168, 0.3346, 0.6004], ["Si", 0.3364, 0.6689, 0.6013], ["Si", 0.3397, 0.1685, 0.6015], ["Si", 0.5002, 0.4993, 0.6014], ["Si", 0.6724, 0.8307, 0.6017], ["Si", 0.5015, 0.9987, 0.6004], ["Si", 0.668, 0.333, 0.6014], ["Si", 0.8361, 0.6673, 0.6006], ["Si", 0.8361, 0.1673, 0.6006], ["C", 0.1689, 0.6661, 0.5874], ["C", 0.3339, 0.9988, 0.5878], ["C", 0.1703, 0.1675, 0.5884], ["C", 0.3342, 0.5014, 0.5874], ["C", 0.5046, 0.833, 0.588], ["C", 0.5031, 0.3346, 0.5873], ["C", 0.6684, 0.6644, 0.5873], ["C", 0.8354, 0.9999, 0.5876], ["C", 0.6682, 0.1664, 0.5876], ["C", 0.8345, 0.4996, 0.5875], ["C", 0.0037, 0.8349, 0.588], ["C", 0.0017, 0.3329, 0.5866], ["Si", 0.1671, 0.6665, 0.546], ["Si", 0.3328, 0.9995, 0.5461], ["Si", 0.1673, 0.1665, 0.5463], ["Si", 0.3332, 0.5003, 0.5459], ["Si", 0.501, 0.8331, 0.5461], ["Si", 0.5008, 0.3337, 0.546], ["Si", 0.6669, 0.666, 0.546], ["Si", 0.8334, 0.9997, 0.5461], ["Si", 0.6668, 0.1665, 0.546], ["Si", 0.8329, 0.4997, 0.5459], ["Si", 0.001, 0.834, 0.5463], ["Si", 0.0004, 0.3333, 0.5455], ["C", 0.1667, 0.5, 0.5321], ["C", 0.3333, 0.8333, 0.5321], ["C", 0.1667, 1.0, 0.5321], ["C", 0.3333, 0.3333, 0.5321], ["C", 0.5, 0.6667, 0.5321], ["C", 0.5, 0.1667, 0.5321], ["C", 0.6667, 0.5, 0.5321], ["C", 0.8333, 0.8333, 0.5321], ["C", 0.6667, 1.0, 0.5321], ["C", 0.8333, 0.3333, 0.5321], ["C", 0.0, 0.6667, 0.5321], ["C", 0.0, 0.1667, 0.5321], ["Si", 0.1667, 0.5, 0.4906], ["Si", 0.3333, 0.8333, 0.4906], ["Si", 0.1667, 1.0, 0.4906], ["Si", 0.3333, 0.3333, 0.4906], ["Si", 0.5, 0.6667, 0.4906], ["Si", 0.5, 0.1667, 0.4906], ["Si", 0.6667, 0.5, 0.4906], ["Si", 0.8333, 0.8333, 0.4906], ["Si", 0.6667, 1.0, 0.4906], ["Si", 0.8333, 0.3333, 0.4906], ["Si", 0.0, 0.6667, 0.4906], ["Si", 0.0, 0.1667, 0.4906], ["C", 0.1667, 0.6667, 0.4768], ["C", 0.3333, 0.0, 0.4768], ["C", 0.1667, 0.1667, 0.4768], ["C", 0.3333, 0.5, 0.4768], ["C", 0.5, 0.8333, 0.4768], ["C", 0.5, 0.3333, 0.4768], ["C", 0.6667, 0.6667, 0.4768], ["C", 0.8333, 0.0, 0.4768], ["C", 0.6667, 0.1667, 0.4768], ["C", 0.8333, 0.5, 0.4768], ["C", 0.0, 0.8333, 0.4768], ["C", 0.0, 0.3333, 0.4768], ["Si", 0.1667, 0.6667, 0.4354], ["Si", 0.3333, 0.0, 0.4354], ["Si", 0.1667, 0.1667, 0.4354], ["Si", 0.3333, 0.5, 0.4354], ["Si", 0.5, 0.8333, 0.4354], ["Si", 0.5, 0.3333, 0.4354], ["Si", 0.6667, 0.6667, 0.4354], ["Si", 0.8333, 0.0, 0.4354], ["Si", 0.6667, 0.1667, 0.4354], ["Si", 0.8333, 0.5, 0.4354], ["Si", 0.0, 0.8333, 0.4354], ["Si", 0.0, 0.3333, 0.4354], ["C", 1.0, 0.5, 0.4217], ["C", 0.1667, 0.8333, 0.4217], ["C", 0.0, 0.0, 0.4217], ["C", 0.1667, 0.3333, 0.4217], ["C", 0.3333, 0.6667, 0.4217], ["C", 0.3333, 0.1667, 0.4217], ["C", 0.5, 0.5, 0.4217], ["C", 0.6667, 0.8333, 0.4217], ["C", 0.5, 1.0, 0.4217], ["C", 0.6667, 0.3333, 0.4217], ["C", 0.8333, 0.6667, 0.4217], ["C", 0.8333, 0.1667, 0.4217], ["Si", 1.0, 0.5, 0.3802], ["Si", 0.1667, 0.8333, 0.3802], ["Si", 0.0, 0.0, 0.3802], ["Si", 0.1667, 0.3333, 0.3802], ["Si", 0.3333, 0.6667, 0.3802], ["Si", 0.3333, 0.1667, 0.3802], ["Si", 0.5, 0.5, 0.3802], ["Si", 0.6667, 0.8333, 0.3802], ["Si", 0.5, 1.0, 0.3802], ["Si", 0.6667, 0.3333, 0.3802], ["Si", 0.8333, 0.6667, 0.3802], ["Si", 0.8333, 0.1667, 0.3802], ["C", 0.1667, 0.6667, 0.3663], ["C", 0.3333, 0.0, 0.3663], ["C", 0.1667, 0.1667, 0.3663], ["C", 0.3333, 0.5, 0.3663], ["C", 0.5, 0.8333, 0.3663], ["C", 0.5, 0.3333, 0.3663], ["C", 0.6667, 0.6667, 0.3663], ["C", 0.8333, 0.0, 0.3663], ["C", 0.6667, 0.1667, 0.3663], ["C", 0.8333, 0.5, 0.3663], ["C", 0.0, 0.8333, 0.3663], ["C", 0.0, 0.3333, 0.3663], ["H", 0.1667, 0.6667, 0.3429], ["H", 0.3333, 0.0, 0.3429], ["H", 0.1667, 0.1667, 0.3429], ["H", 0.3333, 0.5, 0.3429], ["H", 0.5, 0.8333, 0.3429], ["H", 0.5, 0.3333, 0.3429], ["H", 0.6667, 0.6667, 0.3429], ["H", 0.8333, 0.0, 0.3429], ["H", 0.6667, 0.1667, 0.3429], ["H", 0.8333, 0.5, 0.3429], ["H", 0.0, 0.8333, 0.3429], ["H", 0.0, 0.3333, 0.3429], ["Si", 0.9961, 0.4962, 0.0005], ["Si", 0.1612, 0.8287, 0.0008], ["Si", 0.9982, 0.0006, 0.9986], ["Si", 0.1641, 0.3336, 0.9999], ["Si", 0.3306, 0.6671, 0.0013], ["Si", 0.3303, 0.1683, 0.9982], ["Si", 0.4991, 0.502, 0.9998], ["Si", 0.6626, 0.8343, 0.9995], ["Si", 0.498, 0.9995, 0.0006], ["Si", 0.6637, 0.3326, 0.0004], ["Si", 0.8317, 0.6662, 0.9998], ["Si", 0.8284, 0.165, 0.9995], ["C", 0.1627, 0.6634, 0.0144], ["C", 0.3298, 0.9992, 0.0126], ["C", 0.1642, 0.1663, 0.0131], ["C", 0.3324, 0.5004, 0.0136], ["C", 0.4981, 0.8337, 0.0146], ["C", 0.4978, 0.3342, 0.0131], ["C", 0.6661, 0.6687, 0.0131], ["C", 0.8308, 0.9997, 0.0126], ["C", 0.6638, 0.1664, 0.0138], ["C", 0.8311, 0.4995, 0.014], ["C", 0.9973, 0.8334, 0.0132], ["C", 0.9957, 0.3305, 0.0136], ["Si", 0.1658, 0.6657, 0.0555], ["Si", 0.3326, 0.9999, 0.0547], ["Si", 0.1662, 0.1663, 0.0546], ["Si", 0.3335, 0.4999, 0.0551], ["Si", 0.4999, 0.8334, 0.0555], ["Si", 0.4994, 0.3335, 0.0548], ["Si", 0.6668, 0.6673, 0.0549], ["Si", 0.833, 0.0, 0.0547], ["Si", 0.6662, 0.1666, 0.0552], ["Si", 0.833, 0.4999, 0.0552], ["Si", 0.9994, 0.8334, 0.0549], ["Si", 0.9989, 0.3324, 0.0551], ["C", 0.1667, 0.5, 0.0689], ["C", 0.3333, 0.8333, 0.0689], ["C", 0.1667, 1.0, 0.0689], ["C", 0.3333, 0.3333, 0.0689], ["C", 0.5, 0.6667, 0.0689], ["C", 0.5, 0.1667, 0.0689], ["C", 0.6667, 0.5, 0.0689], ["C", 0.8333, 0.8333, 0.0689], ["C", 0.6667, 1.0, 0.0689], ["C", 0.8333, 0.3333, 0.0689], ["C", 0.0, 0.6667, 0.0689], ["C", 0.0, 0.1667, 0.0689], ["Si", 0.1667, 0.5, 0.1104], ["Si", 0.3333, 0.8333, 0.1104], ["Si", 0.1667, 1.0, 0.1104], ["Si", 0.3333, 0.3333, 0.1104], ["Si", 0.5, 0.6667, 0.1104], ["Si", 0.5, 0.1667, 0.1104], ["Si", 0.6667, 0.5, 0.1104], ["Si", 0.8333, 0.8333, 0.1104], ["Si", 0.6667, 1.0, 0.1104], ["Si", 0.8333, 0.3333, 0.1104], ["Si", 0.0, 0.6667, 0.1104], ["Si", 0.0, 0.1667, 0.1104], ["C", 0.1667, 0.6667, 0.1243], ["C", 0.3333, 0.0, 0.1243], ["C", 0.1667, 0.1667, 0.1243], ["C", 0.3333, 0.5, 0.1243], ["C", 0.5, 0.8333, 0.1243], ["C", 0.5, 0.3333, 0.1243], ["C", 0.6667, 0.6667, 0.1243], ["C", 0.8333, 0.0, 0.1243], ["C", 0.6667, 0.1667, 0.1243], ["C", 0.8333, 0.5, 0.1243], ["C", 0.0, 0.8333, 0.1243], ["C", 0.0, 0.3333, 0.1243], ["Si", 0.1667, 0.6667, 0.1657], ["Si", 0.3333, 0.0, 0.1657], ["Si", 0.1667, 0.1667, 0.1657], ["Si", 0.3333, 0.5, 0.1657], ["Si", 0.5, 0.8333, 0.1657], ["Si", 0.5, 0.3333, 0.1657], ["Si", 0.6667, 0.6667, 0.1657], ["Si", 0.8333, 0.0, 0.1657], ["Si", 0.6667, 0.1667, 0.1657], ["Si", 0.8333, 0.5, 0.1657], ["Si", 0.0, 0.8333, 0.1657], ["Si", 0.0, 0.3333, 0.1657], ["C", 1.0, 0.5, 0.1794], ["C", 0.1667, 0.8333, 0.1794], ["C", 0.0, 0.0, 0.1794], ["C", 0.1667, 0.3333, 0.1794], ["C", 0.3333, 0.6667, 0.1794], ["C", 0.3333, 0.1667, 0.1794], ["C", 0.5, 0.5, 0.1794], ["C", 0.6667, 0.8333, 0.1794], ["C", 0.5, 1.0, 0.1794], ["C", 0.6667, 0.3333, 0.1794], ["C", 0.8333, 0.6667, 0.1794], ["C", 0.8333, 0.1667, 0.1794], ["Si", 1.0, 0.5, 0.2209], ["Si", 0.1667, 0.8333, 0.2209], ["Si", 0.0, 0.0, 0.2209], ["Si", 0.1667, 0.3333, 0.2209], ["Si", 0.3333, 0.6667, 0.2209], ["Si", 0.3333, 0.1667, 0.2209], ["Si", 0.5, 0.5, 0.2209], ["Si", 0.6667, 0.8333, 0.2209], ["Si", 0.5, 1.0, 0.2209], ["Si", 0.6667, 0.3333, 0.2209], ["Si", 0.8333, 0.6667, 0.2209], ["Si", 0.8333, 0.1667, 0.2209], ["C", 0.1667, 0.6667, 0.2347], ["C", 0.3333, 0.0, 0.2347], ["C", 0.1667, 0.1667, 0.2347], ["C", 0.3333, 0.5, 0.2347], ["C", 0.5, 0.8333, 0.2347], ["C", 0.5, 0.3333, 0.2347], ["C", 0.6667, 0.6667, 0.2347], ["C", 0.8333, 0.0, 0.2347], ["C", 0.6667, 0.1667, 0.2347], ["C", 0.8333, 0.5, 0.2347], ["C", 0.0, 0.8333, 0.2347], ["C", 0.0, 0.3333, 0.2347], ["H", 0.1667, 0.6667, 0.2582], ["H", 0.3333, 0.0, 0.2582], ["H", 0.1667, 0.1667, 0.2582], ["H", 0.3333, 0.5, 0.2582], ["H", 0.5, 0.8333, 0.2582], ["H", 0.5, 0.3333, 0.2582], ["H", 0.6667, 0.6667, 0.2582], ["H", 0.8333, 0.0, 0.2582], ["H", 0.6667, 0.1667, 0.2582], ["H", 0.8333, 0.5, 0.2582], ["H", 0.0, 0.8333, 0.2582], ["H", 0.0, 0.3333, 0.2582], ["O", 0.8512, 0.678, 0.6369], ["O", 0.5007, 0.3424, 0.693], ["O", 0.4648, 0.822, 0.9196], ["O", 0.7534, 0.5098, 0.7432], ["O", 0.8101, 0.1608, 0.963], ["O", 0.1738, 0.5417, 0.8613], ["Ga", 0.397, 0.9546, 0.7759], ["O", 0.45, 0.7173, 0.8595], ["O", 0.7969, 0.974, 0.9091], ["O", 0.9941, 0.9935, 0.9631], ["Ga", 0.148, 0.3703, 0.9276], ["O", 0.6187, 0.6533, 0.9137], ["Ga", 0.33, 0.5396, 0.8375], ["O", 0.1488, 0.1991, 0.9139], ["O", 0.3509, 0.5231, 0.6934], ["Ga", 0.8927, 0.5753, 0.7745], ["Ga", 0.333, 0.5005, 0.6548], ["O", 0.69, 0.8183, 0.6374], ["Ga", 0.3281, 0.8482, 0.944], ["Ga", 0.2171, 0.7027, 0.7304], ["Ga", 0.6528, 0.9924, 0.9384], ["O", 0.6724, 0.6664, 0.693], ["O", 0.6703, 0.0298, 0.858], ["O", 0.9842, 0.5077, 0.7981], ["O", 0.3156, 0.5342, 0.9145], ["O", 0.669, 0.3256, 0.6378], ["O", 0.1669, 0.3402, 0.6371], ["O", 0.8964, 0.5036, 0.6838], ["O", 0.5782, 0.0466, 0.7634], ["Ga", 0.483, 0.6677, 0.9413], ["O", 0.1139, 0.881, 0.849], ["O", 0.9864, 0.4878, 0.9639], ["O", 0.3658, 0.1795, 0.6372], ["O", 0.8677, 0.328, 0.8545], ["O", 0.1633, 0.3406, 0.9651], ["O", 0.6936, 0.157, 0.913], ["Ga", 0.3432, 0.1772, 0.9236], ["Ga", 0.5051, 0.4914, 0.8874], ["Ga", 0.6582, 0.4873, 0.9411], ["O", 0.6686, 0.1933, 0.6832], ["O", 0.6672, 0.5947, 0.8638], ["O", 0.959, 0.7649, 0.688], ["Ga", 0.7664, 0.7874, 0.8872], ["O", 0.5254, 0.5537, 0.7468], ["Nb", 0.9457, 0.0172, 0.8235], ["O", 0.8191, 0.0835, 0.7341], ["O", 0.0315, 0.5679, 0.7426], ["O", 0.4329, 0.0624, 0.8388], ["Ga", 0.6736, 0.6576, 0.8263], ["Ga", 0.7248, 0.6683, 0.7578], ["O", 0.942, 0.7565, 0.7522], ["Ga", 0.8475, 0.3334, 0.6631], ["Nb", 0.4744, 0.9144, 0.8449], ["Ga", 0.0303, 0.4542, 0.834], ["O", 0.7957, 0.849, 0.8453], ["O", 0.8501, 0.083, 0.8001], ["Ga", 0.302, 0.6734, 0.8901], ["Ga", 0.1191, 0.4791, 0.773], ["O", 0.4871, 0.5975, 0.8104], ["O", 0.5448, 0.8955, 0.6907], ["Ga", 0.1125, 0.93, 0.7628], ["Nb", 0.5012, 0.2092, 0.6682], ["O", 0.5009, 0.358, 0.9139], ["Ga", 0.0076, 0.6625, 0.6582], ["Nb", 0.386, 0.8596, 0.6692], ["Nb", 0.826, 0.1795, 0.8803], ["Nb", 0.1638, 0.8872, 0.8882], ["Ga", 0.2563, 0.0419, 0.8281], ["O", 0.2765, 0.0228, 0.7891], ["O", 0.6473, 0.8356, 0.9629], ["O", 0.8201, 0.4923, 0.9208], ["O", 0.3059, 0.9852, 0.921], ["O", 0.9669, 0.3171, 0.9128], ["O", 0.8319, 0.6558, 0.9633], ["O", 0.171, 0.8133, 0.6384], ["O", 0.9297, 0.2438, 0.688], ["O", 0.8526, 0.1818, 0.6365], ["O", 0.4988, 0.993, 0.9642], ["Ga", 0.7204, 0.0059, 0.7684], ["O", 0.9941, 0.4951, 0.6363], ["O", 0.6673, 0.3358, 0.964], ["O", 0.9935, 0.9237, 0.7977], ["O", 0.0842, 0.0639, 0.7441], ["O", 0.1626, 0.1492, 0.8306], ["O", 0.9785, 0.1439, 0.8645], ["O", 0.3002, 0.6397, 0.7597], ["O", 0.2639, 0.103, 0.8821], ["O", 0.311, 0.8408, 0.8725], ["O", 0.3436, 0.4028, 0.863], ["O", 0.4854, 0.4972, 0.6368], ["Nb", 0.0345, 0.1807, 0.7237], ["O", 0.1346, 0.7094, 0.9123], ["Ga", 0.977, 0.02, 0.9254], ["Ga", 0.9017, 0.6065, 0.7161], ["O", 0.3345, 0.6784, 0.9652], ["O", 0.6646, 0.8081, 0.7692], ["O", 0.1519, 0.8039, 0.9647], ["O", 0.3769, 0.0211, 0.6844], ["O", 0.4246, 0.8446, 0.8066], ["Ga", 0.0134, 0.1686, 0.6592], ["Ga", 0.4702, 0.655, 0.7723], ["Ga", 0.1834, 0.2171, 0.8701], ["O", 0.2221, 0.7161, 0.6906], ["O", 0.3334, 0.1781, 0.9631], ["O", 0.9971, 0.006, 0.6381], ["O", 0.172, 0.4393, 0.8106], ["O", 0.7589, 0.616, 0.7962], ["O", 0.5137, 0.5201, 0.9633], ["Ga", 0.8208, 0.3254, 0.9391], ["O", 0.9668, 0.8601, 0.9024], ["O", 0.1422, 0.2008, 0.6905], ["Nb", 0.8074, 0.8004, 0.6683], ["O", 0.8472, 0.9757, 0.6857], ["Ga", 0.7321, 0.0667, 0.697], ["Ga", 0.985, 0.6401, 0.9416], ["Ga", 0.4993, 0.5068, 0.7071], ["O", 0.25, 0.8711, 0.7475], ["O", 0.4923, 0.9897, 0.6363], ["O", 0.3434, 0.6729, 0.6382], ["O", 0.1025, 0.3399, 0.7479]]}, "definitions": "The barrier for holes is the channel's valence edge less the insulator's, and that for electrons is the insulator's conduction edge less the channel's. By our own rule, the glass's valence edge passes over one filled level for every 20 anions, which in oxides usually puts it 0.2 to 0.7 eV under the highest, and with nitrogen can put it further. Its conduction edge passes over up to as many empty levels that are spread over fewer than ten atoms.", "run_times": ["r²SCAN and HSE06 on the channel's crystal (8 atoms): 8 s on 16 vCPUs (Intel Xeon).", "melt, quench and vibrations of the glass with PET-MAD, 6 runs (119 atoms): 2,538 to 2,994 s each on 4 vCPUs (AMD EPYC).", "r²SCAN relaxation of the glass in the DFT code, 6 runs (119 atoms): 226 to 784 s each on 16 vCPUs (AMD EPYC).", "levels of the glass in the DFT code, once with HSE06 and twice with dielectric-dependent PBE0, 6 runs (119 atoms): 378 to 863 s each on 16 vCPUs (AMD EPYC, Intel Xeon).", "melt and quench of the insulator on the channel with PET-MAD, 10 runs (288 atoms): 868 to 2,903 s each on 16 vCPUs (AMD EPYC, Intel Xeon).", "r²SCAN relaxation of the stack in the DFT code, 10 runs (384 atoms): 240 to 805 s each on 16 vCPUs (AMD EPYC, Intel Xeon)."]}